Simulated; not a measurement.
{"formula": "RbVF4·2H2O", "space_group": "C2/c", "property": "phonon spectrum", "method": {"name": "harmonic phonons by finite displacements in r²SCAN+U", "program": "The DFT code for the forces and phonopy 4.13 for the interpolation, with our own scripts for the force constants and sums", "known_error": "In our tests of r²SCAN on magnetic insulators, mostly with a U, the highest optical frequency at Γ, without any longitudinal shift, was typically 1% from the measured one and at worst 35% (17 crystals), and the entropy, which lacks the spins' part, up to 22% too low (4)."}, "notes": ["The force constants are from frozen waves at 6 distinct wavevectors, on a superlattice that is at least 12 Å across.", "The LO–TO splitting is from Born charges and ε∞ found by perturbation theory with PBEsol+U, on the crystal as relaxed in PBEsol+U, with a U of 2.4 eV on V, so the longitudinal modes and the highest frequency are less sure than the rest.", "The optical frequencies at Γ are without the shift of the longitudinal modes.", "The sums over the modes are given whether or not the crystal survives to each temperature, and leave out anharmonicity, thermal expansion and the spins' part.", "An instability between the calculated wavevectors could be missed, as could a weak one to a uniform strain.", "The Debye temperature is that of a Debye spectrum with the same mean frequency, and can lie far from the usual one, which rests on the sound waves.", "The dispersion's lines are in the reciprocal axes of the conventional cell, and run from Γ up to the wave that doubles the primitive cell. A point with * is interpolated, which is least sure for the lowest branches, and can make a real mode imaginary. At ζ = 0 the longitudinal modes have their shift for that direction.", "Wavevectors q are in the reciprocal axes of the conventional cell.", "The remaining notes are on the crystal's structure and ground state.", "In our tests on five chlorides and bromides, the gap in r²SCAN with a U was up to 1.5 eV too narrow. We have tested no fluoride, whose gap may be several eV too narrow.", "r²SCAN+U can choose the wrong magnetic order, or give one to a crystal that really has none."], "caution": "The crystal's structure or ground state is in some doubt; see the notes after the results.", "structure": {"cell": {"a": 11.961, "b": 6.289, "c": 9.123, "beta": 124.83}, "sites": [["Rb", "4e", 0, 0.2208, 0.25], ["V", "4c", 0.25, 0.25, 0], ["O", "8f", 0.1291, 0.3667, 0.7402], ["H", "8f", 0.0483, 0.2819, 0.6523], ["H", "8f", 0.177, 0.4063, 0.6846], ["F", "8f", 0.0905, 0.1613, 0.9846], ["F", "8f", 0.2388, 0.4733, 0.5787]], "relaxed_in": "r²SCAN+U (U = 1 eV on V)", "starting_structure": "a measured one from the Crystallography Open Database"}, "values": {"has_imaginary_modes": false, "highest_frequency_cm-1": 3359, "optical_frequencies_at_gamma_cm-1": [35, 55, 64, 69, 77, 89, 97, 99, 104, 115, 120, 124, 136, 139, 169, 175, 189, 190, 193, 212, 225, 226, 239, 241, 255, 274, 275, 283, 299, 314, 317, 325, 326, 408, 418, 422, 429, 468, 479, 489, 498, 514, 526, 527, 532, 710, 716, 756, 763, 835, 852, 861, 885, 904, 904, 931, 936, 1663, 1669, 1680, 1683, 3232, 3234, 3237, 3245, 3259, 3259, 3270, 3322], "highest_longitudinal_frequency_at_gamma_cm-1": 3359, "frequencies_at_zone_boundary_cm-1": {"q = (0, 0, 1/2)": [33, 33, 37, 37, 63, 63, 86, 86, 91, 91, 97, 97, 110, 110, 128, 128, 151, 151, 182, 182, 191, 191, 220, 220, 237, 237, 250, 250, 271, 271, 311, 311, 314, 314, 323, 323, 418, 418, 433, 433, 477, 477, 494, 494, 520, 520, 538, 538, 714, 714, 759, 759, 841, 841, 878, 878, 918, 918, 922, 922, 1671, 1671, 1681, 1681, 3235, 3235, 3243, 3243, 3264, 3264, 3319, 3319], "q = (1/2, 1/2, 0)": [36, 44, 50, 57, 64, 71, 74, 81, 83, 94, 99, 108, 108, 113, 132, 132, 154, 161, 185, 188, 192, 197, 198, 219, 236, 242, 242, 249, 256, 264, 291, 292, 311, 316, 337, 343, 408, 418, 428, 435, 474, 498, 498, 505, 519, 527, 539, 540, 713, 715, 764, 765, 846, 860, 877, 886, 906, 917, 922, 936, 1660, 1666, 1681, 1687, 3233, 3234, 3243, 3250, 3263, 3270, 3294, 3321], "q = (1/2, 1/2, 1/2)": [39, 44, 49, 61, 62, 67, 76, 80, 91, 92, 101, 103, 108, 112, 116, 128, 155, 174, 176, 186, 188, 198, 222, 228, 229, 239, 244, 246, 255, 265, 279, 301, 304, 322, 330, 351, 407, 409, 422, 453, 472, 483, 498, 508, 521, 526, 535, 546, 714, 714, 764, 765, 849, 853, 880, 885, 901, 922, 924, 934, 1663, 1665, 1681, 1685, 3236, 3237, 3242, 3259, 3260, 3269, 3273, 3329], "q = (1, 0, 0)": [41, 42, 49, 52, 58, 72, 73, 74, 93, 94, 101, 105, 109, 123, 135, 140, 170, 174, 174, 185, 193, 207, 212, 218, 222, 238, 246, 247, 253, 256, 275, 280, 318, 336, 341, 355, 401, 409, 446, 449, 468, 475, 497, 507, 516, 520, 545, 551, 717, 719, 765, 770, 843, 850, 861, 886, 910, 914, 929, 934, 1657, 1662, 1686, 1689, 3229, 3231, 3244, 3258, 3260, 3267, 3321, 3339], "q = (1, 0, 1/2)": [41, 41, 50, 50, 68, 68, 80, 80, 99, 99, 104, 104, 119, 119, 134, 134, 162, 162, 185, 185, 194, 194, 212, 212, 241, 241, 243, 243, 250, 250, 277, 277, 339, 339, 341, 341, 413, 413, 427, 427, 494, 494, 498, 498, 517, 517, 549, 549, 722, 722, 770, 770, 844, 844, 876, 876, 901, 901, 939, 939, 1662, 1662, 1686, 1686, 3230, 3230, 3255, 3255, 3263, 3263, 3334, 3334]}, "dispersion_cm-1": {"(ζ, 0, 0)": {"ζ = 0": [0, 0, 0, 35, 55, 64, 69, 80, 89, 97, 103, 104, 115, 120, 124, 136, 139, 169, 175, 189, 190, 193, 212, 225, 232, 241, 247, 255, 274, 275, 283, 299, 314, 317, 326, 364, 408, 418, 422, 429, 472, 479, 498, 511, 526, 527, 532, 551, 716, 733, 756, 763, 835, 861, 864, 885, 904, 904, 931, 938, 1663, 1669, 1680, 1683, 3232, 3237, 3238, 3245, 3259, 3270, 3322, 3354], "ζ = 1/2*": [26, 38, 42, 50, 59, 65, 71, 90, 91, 94, 97, 110, 114, 122, 126, 133, 154, 162, 180, 189, 193, 195, 215, 225, 226, 232, 246, 246, 253, 275, 281, 293, 325, 330, 338, 341, 405, 413, 435, 439, 474, 477, 503, 507, 518, 525, 539, 550, 715, 725, 764, 766, 839, 848, 877, 878, 906, 907, 931, 936, 1660, 1665, 1685, 1686, 3230, 3234, 3241, 3253, 3262, 3265, 3319, 3348], "ζ = 1": [41, 42, 49, 52, 58, 72, 73, 74, 93, 94, 101, 105, 109, 123, 135, 140, 170, 174, 174, 185, 193, 207, 212, 218, 222, 238, 246, 247, 253, 256, 275, 280, 318, 336, 341, 355, 401, 409, 446, 449, 468, 475, 497, 507, 516, 520, 545, 551, 717, 719, 765, 770, 843, 850, 861, 886, 910, 914, 929, 934, 1657, 1662, 1686, 1689, 3229, 3231, 3244, 3258, 3260, 3267, 3321, 3339]}, "(0, ζ, 0)": {"ζ = 0": [0, 0, 0, 35, 55, 64, 69, 77, 89, 99, 104, 110, 115, 120, 125, 136, 146, 170, 175, 189, 190, 193, 212, 225, 226, 239, 245, 255, 274, 277, 283, 299, 314, 317, 325, 336, 408, 418, 422, 429, 468, 489, 498, 514, 517, 526, 527, 552, 710, 716, 756, 768, 852, 861, 875, 885, 904, 904, 931, 936, 1663, 1669, 1680, 1683, 3232, 3234, 3245, 3250, 3259, 3259, 3292, 3322], "ζ = 1/2*": [33, 42, 50, 64, 67, 67, 76, 80, 83, 85, 103, 104, 107, 113, 122, 128, 161, 174, 183, 188, 191, 195, 197, 226, 239, 240, 243, 255, 259, 262, 274, 287, 314, 323, 337, 339, 409, 415, 428, 435, 470, 488, 506, 517, 518, 532, 532, 536, 713, 715, 763, 766, 846, 858, 882, 886, 903, 916, 928, 933, 1659, 1666, 1680, 1688, 3230, 3237, 3240, 3260, 3260, 3269, 3285, 3323], "ζ = 1": [41, 42, 49, 52, 58, 72, 73, 74, 93, 94, 101, 105, 109, 123, 135, 140, 170, 174, 174, 185, 193, 207, 212, 218, 222, 238, 246, 247, 253, 256, 275, 280, 318, 336, 341, 355, 401, 409, 446, 449, 468, 475, 497, 507, 516, 520, 545, 551, 717, 719, 765, 770, 843, 850, 861, 886, 910, 914, 929, 934, 1657, 1662, 1686, 1689, 3229, 3231, 3244, 3258, 3260, 3267, 3321, 3339]}, "(0, 0, ζ)": {"ζ = 0": [0, 0, 0, 35, 64, 65, 69, 77, 89, 97, 103, 104, 115, 120, 124, 136, 139, 169, 176, 189, 190, 193, 212, 225, 226, 241, 246, 255, 274, 275, 283, 299, 317, 318, 326, 360, 408, 418, 422, 429, 479, 487, 496, 498, 524, 526, 527, 532, 713, 716, 756, 763, 835, 857, 861, 885, 904, 904, 931, 938, 1669, 1669, 1680, 1683, 3232, 3237, 3241, 3245, 3259, 3270, 3322, 3326], "ζ = 1/4*": [18, 22, 36, 37, 55, 65, 68, 85, 95, 97, 99, 100, 109, 120, 126, 133, 140, 164, 179, 181, 191, 195, 215, 223, 230, 241, 248, 253, 270, 280, 287, 304, 316, 319, 325, 344, 414, 419, 427, 431, 477, 484, 493, 497, 521, 522, 532, 536, 713, 715, 757, 762, 837, 849, 869, 883, 908, 909, 927, 933, 1670, 1670, 1680, 1683, 3233, 3236, 3242, 3245, 3260, 3268, 3320, 3323], "ζ = 1/2": [33, 33, 37, 37, 63, 63, 86, 86, 91, 91, 97, 97, 110, 110, 128, 128, 151, 151, 182, 182, 191, 191, 220, 220, 237, 237, 250, 250, 271, 271, 311, 311, 314, 314, 323, 323, 418, 418, 433, 433, 477, 477, 494, 494, 520, 520, 538, 538, 714, 714, 759, 759, 841, 841, 878, 878, 918, 918, 922, 922, 1671, 1671, 1681, 1681, 3235, 3235, 3243, 3243, 3264, 3264, 3319, 3319]}}, "density_of_states": {"bin_width_cm-1": 200, "percent_of_modes": [30, 20, 17, 6, 11, 0, 0, 0, 6, 0, 0, 0, 0, 0, 0, 0, 11]}, "mean_frequency_cm-1": 763, "mean_frequency_by_element_cm-1": {"Rb": 71, "V": 313, "O": 448, "H": 1701, "F": 268}, "debye_temperature_of_the_mean_frequency_K": 1463, "widest_gap_cm-1": 1539, "branch_groups": [{"branches": 36, "range_cm-1": [0, 366], "kinetic_energy_percent": {"F": 49, "O": 23, "Rb": 17}}, {"branches": 4, "range_cm-1": [401, 453], "kinetic_energy_percent": {"F": 54, "O": 39}}, {"branches": 8, "range_cm-1": [468, 563], "kinetic_energy_percent": {"F": 52, "V": 30, "O": 15}}, {"branches": 2, "range_cm-1": [710, 735], "kinetic_energy_percent": {"H": 95}}, {"branches": 2, "range_cm-1": [756, 770], "kinetic_energy_percent": {"H": 96}}, {"branches": 4, "range_cm-1": [835, 887], "kinetic_energy_percent": {"H": 93}}, {"branches": 4, "range_cm-1": [901, 939], "kinetic_energy_percent": {"H": 97}}, {"branches": 2, "range_cm-1": [1657, 1672], "kinetic_energy_percent": {"H": 94}}, {"branches": 2, "range_cm-1": [1679, 1689], "kinetic_energy_percent": {"H": 94}}, {"branches": 8, "range_cm-1": [3228, 3359], "kinetic_energy_percent": {"H": 94}}], "zero_point_energy_meV_per_atom": 141.9, "vibrational_free_energy_meV_per_atom": {"50 K": 141, "100 K": 139, "200 K": 128, "298 K": 112, "600 K": 30, "1000 K": -124}, "vibrational_entropy_J_per_K_mol_atoms": {"50 K": 2.5, "100 K": 6.5, "200 K": 13.7, "298 K": 19.3, "600 K": 31.7, "1000 K": 42.2}, "isochoric_heat_capacity_J_per_K_mol_atoms": {"50 K": 4.0, "100 K": 7.9, "200 K": 12.8, "298 K": 15.6, "600 K": 19.4, "1000 K": 21.5}, "isochoric_specific_heat_at_298_K_J_per_g_K": 0.753, "mean_on_site_force_constant_N_per_m": {"Rb": 32, "V": 412, "O": 563, "H": 245, "F": 109}, "rms_displacement_along_one_axis_at_298_K_Å": {"Rb": 0.172, "V": 0.118, "O": 0.149, "H": 0.18, "F": 0.157}, "rms_displacement_along_one_axis_at_0_K_Å": {"Rb": 0.058, "V": 0.046, "O": 0.071, "H": 0.131, "F": 0.072}, "rms_displacement_by_axis_at_298_K_Å": {"Rb": {"a": 0.181, "b": 0.143, "c": 0.21}, "V": {"a": 0.106, "b": 0.127, "c": 0.119}, "O": {"a": 0.139, "b": 0.173, "c": 0.139}, "H": {"a": 0.167, "b": 0.2, "c": 0.173}, "F": {"a": 0.139, "b": 0.159, "c": 0.161}}}, "ground_state": {"method": "r²SCAN+U", "program": "dft", "energy_above_hull_meV_per_atom": 0, "magnetic_order": "ferromagnetic", "kind_of_order_is_decided_in_this_method": false}, "notes_on_the_results": {"notes": ["The zone's boundary is listed only where a wave doubles the cell. The softest mode there has 53% of its kinetic energy on Rb and 29% on F. Rb moves furthest.", "The forces are those of its calculated ferromagnetic order at 0 K.", "The remaining notes are on the crystal's structure and ground state.", "The magnetic order is undecided, since the lowest states are too close to rank with confidence."]}, "run_times": {"this_property": ["r²SCAN+U single point, 174 runs (spin-polarised): from 21 s (24 atoms, 96 k-points) to 2.2 min (48 atoms, 48 k-points) on 16 vCPUs, summing to 3.3 h.", "PBEsol+U single point, 4 runs (24 atoms, spin-polarised): from 9 s (18 k-points, light settings) to 16 s (36 k-points) on 4 vCPUs (AMD EPYC), summing to 52 s.", "PBEsol+U search for the lowest filling of the orbitals, 2 runs (24 atoms, 12 k-points, spin-polarised, light settings): 12 to 90 s each on 4 vCPUs (AMD EPYC).", "PBEsol+U relaxation, 3 runs (24 atoms, spin-polarised): from 12 s (36 k-points, 5 steps) to 19 s (144 k-points, 2 steps) on 16 vCPUs (AMD EPYC), summing to 47 s.", "PBEsol+U single point with band energies, 2 runs (24 atoms, 144 k-points, spin-polarised): 23 s (bands at 87 k-points) and 23 s (bands at 29 k-points) on 16 vCPUs (AMD EPYC).", "PBEsol+U DFPT permittivity and Born charges with their ground state (24 atoms, 60 k-points, further k-points of its own for the field's response, spin-polarised): 2.0 min on 16 vCPUs (AMD EPYC).", "phonopy, phonon spectrum and thermal properties from given force constants (24 atoms): 12 s on 4 vCPUs (AMD EPYC).", "phonopy, phonon density of states from given force constants (24 atoms): 6 s on 4 vCPUs (AMD EPYC).", "phonopy, phonon dispersion from given force constants (24 atoms): 1 s on 4 vCPUs (AMD EPYC).", "Together these used 54 vCPU-hours."]}}